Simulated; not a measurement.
{"formula": "La4Fe3IrSi4", "space_group": "P-4m2", "property": "orbital make-up of the electronic states", "method": {"name": "r²SCAN, with Löwdin's projections of the states", "program": "our DFT code", "known_error": "In our tests on 61 crystals, our DFT code and VASP agreed within 0.05 eV on a centre and 1 point on a share nine times in ten, but another choice of orbitals often changes a share by 10 to 60% of itself, and typically moves a centre by 0.1 eV, or by 0.3 for an early metal's d and 0.7 for a metal's p."}, "notes": ["Our DFT code projects the states on free atoms' orbitals, made orthogonal by Löwdin's method, and our own script averages over energy, so counts and shares are approximate.", "A shell's centre is the mean energy of the middle 80% of its filled states, over all its element's atoms, and its marks are the means around their 10% and 90% points. Its count includes its share of the bonds, so a formally empty shell has one too.", "Energies are from the Fermi level, and states are counted down to −12 eV, or −17 for La 5d and Si 3p. A shell may have gaps between its marks, so its centre is a mean and needn't be a level. Weight in a distant band can pull a mark far out, and the centre too.", "Densities of states are of both spins, and are converged to about 5%, except beside narrow peaks and in dips. Those at the Fermi level are averaged over about 0.1 eV, so beside a steep edge they take in its tail.", "The rest of the states lies in shells that aren't named, such as most elements' outer s, or in no orbital, as between the atoms. Most metals' empty p shells aren't projected on, so their neighbours' counts and shares take in part of that weight.", "The d shell of La is wide enough to take in part of the neighbours' states, so its weight in the filled states and at the Fermi level can be too high.", "The f shell of La is empty in the free atom, so its count is mixed in from other states, and its weight in the filled states and at the Fermi level depends much on the projection.", "These states are calculated without spin–orbit coupling, which would split Ir 5d.", "The remaining notes are on the crystal's structure and ground state.", "r²SCAN puts the magnetic metals Cr, Fe and Co too low in energy beside many of their compounds, so one that has been made can seem unstable, most of all where that element is among its competing phases.", "r²SCAN can give a metal moments that are too large, or that the real one lacks, and can choose the wrong order."], "caution": "The crystal's structure or ground state is in some doubt; see the notes after the results.", "values": {"filled_shells": {"La 5d": {"electrons_per_atom": 2.4, "centre_eV": -2.08, "lower_mark_eV": -6.5, "upper_mark_eV": -0.3}, "La 4f": {"electrons_per_atom": 0.2, "centre_eV": -1.76, "lower_mark_eV": -4.9, "upper_mark_eV": -0.3}, "Fe 3d": {"electrons_per_atom": 6.8, "centre_eV": -2.12, "lower_mark_eV": -4.0, "upper_mark_eV": -0.6}, "Ir 5d": {"electrons_per_atom": 8.0, "centre_eV": -3.63, "lower_mark_eV": -5.8, "upper_mark_eV": -1.4}, "Si 3p": {"electrons_per_atom": 2.9, "centre_eV": -3.0, "lower_mark_eV": -5.2, "upper_mark_eV": -1.1}}, "states_at_the_fermi_level_per_eV_per_atom": 0.67, "mean_states_per_eV_per_atom_in_ranges_from_the_fermi_level": {"−1.5 to 0 eV": 0.9, "−0.3 to 0 eV": 0.58, "0 to 0.3 eV": 0.64, "0 to 1.5 eV": 0.86}, "shares_at_the_fermi_level_percent": {"La 5d": 43, "Fe 3d": 34, "Si 3p": 9, "La 4f": 4, "Ir 5d": 2, "the rest": 9}, "states_at_the_fermi_level_per_eV_per_atom_of_its_element": {"La 5d": 0.86, "La 4f": 0.083, "Fe 3d": 0.92, "Ir 5d": 0.16, "Si 3p": 0.17}}, "structure": {"cell": {"a": 4.135, "c": 14.541}, "sites": [["La", "2g", 0, 0.5, 0.1571], ["La", "2g", 0, 0.5, 0.6578], ["Fe", "1a", 0, 0, 0], ["Fe", "1b", 0.5, 0.5, 0], ["Fe", "1c", 0.5, 0.5, 0.5], ["Ir", "1d", 0, 0, 0.5], ["Si", "2g", 0, 0.5, 0.417], ["Si", "2g", 0, 0.5, 0.9146]], "relaxed_in": "r²SCAN", "starting_structure": "a calculated one, made by putting other elements into a structure from the Materials Project or the Crystallography Open Database and relaxing it with the learned potential PET-OMat"}, "ground_state": {"method": "r²SCAN", "program": "our DFT code", "energy_above_hull_meV_per_atom": 76, "magnetic_order": "antiferromagnetic"}, "notes_on_the_results": {"notes": ["Within 1.5 eV of the Fermi level the density of states, per eV and atom and averaged over about 0.1 eV, is highest (1.44) at −0.95 eV. It stays above half of that from −1.33 to −0.33 eV. Within 1.5 eV of the Fermi level it is lowest (0.51) at +0.40 eV.", "The remaining notes are on the crystal's structure and ground state.", "In its magnetic order, a distortion strains the crystal by up to 0.5%, which is averaged out in the structure that is given."]}, "run_times": {"this_property": ["Our DFT code, r²SCAN single point with density of states (24 atoms, 108 k-points, 605-point k-mesh for the density of states, spin-polarised): 8.9 min on 16 vCPUs (AMD EPYC)."]}}